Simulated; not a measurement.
{"formula": "Pb3Si2O7", "space_group": "R-3c", "property": "orbital make-up of the electronic states", "method": {"name": "r²SCAN, with Löwdin's projections of the states", "program": "our DFT code", "known_error": "In our tests on 61 crystals, our DFT code and VASP agreed within 0.05 eV on a centre and 1 point on a share nine times in ten, but another choice of orbitals often changes a share by 10 to 60% of itself, and typically moves a centre by 0.1 eV, or by 0.3 for an early metal's d and 0.7 for a metal's p."}, "notes": ["Our DFT code projects the states on free atoms' orbitals, made orthogonal by Löwdin's method, and our own script averages over energy, so counts and shares are approximate.", "A shell's centre is the mean energy of the middle 80% of its filled states, over all its element's atoms, and its marks are the means around their 10% and 90% points. Its count includes its share of the bonds, so a formally empty shell has one too.", "What a shell has below the lowest energy that is counted, as in the 2s bands of N, O and F, is left out, so its count can be short.", "Energies are from the valence-band top, and states are counted down to −12 eV, or −17 for Pb 6s. A shell may have gaps between its marks, so its centre is a mean and needn't be a level. Weight in a distant band can pull a mark far out, and the centre too.", "The shares of the highest filled and the lowest empty state are means over any states that are degenerate with them. Those within 0.3 eV can differ, since a flatter band nearby can outweigh that state.", "The rest of the states lies in shells that aren't named, such as most elements' outer s, or in no orbital, as between the atoms.", "These states are calculated without spin–orbit coupling, which would split Pb 6p.", "The remaining notes are on the crystal's structure and ground state.", "The gap in r²SCAN is typically 20 to 30% too narrow, by our tests."], "values": {"filled_shells": {"Pb 6s": {"electrons_per_atom": 1.8, "centre_eV": -5.87, "lower_mark_eV": -8.1, "upper_mark_eV": -1.1}, "Pb 6p": {"electrons_per_atom": 1.0, "centre_eV": -3.4, "lower_mark_eV": -5.8, "upper_mark_eV": -1.4}, "Si 3p": {"electrons_per_atom": 0.9, "centre_eV": -4.87, "lower_mark_eV": -7.3, "upper_mark_eV": -2.7}, "O 2p": {"electrons_per_atom": 5.1, "centre_eV": -3.25, "lower_mark_eV": -6.6, "upper_mark_eV": -1.4}}, "shares_within_0.3_eV_of_the_valence_band_top_percent": {"O 2p": 68, "Pb 6s": 25, "Pb 6p": 3, "Si 3p": 1, "the rest": 3}, "shares_within_0.3_eV_of_the_conduction_band_bottom_percent": {"Pb 6p": 62, "O 2p": 14, "Pb 6s": 9, "Si 3p": 1, "the rest": 14}, "shares_of_the_highest_filled_state_percent": {"O 2p": 71, "Pb 6s": 23, "Pb 6p": 3, "the rest": 3}, "shares_of_the_lowest_empty_state_percent": {"Pb 6p": 63, "O 2p": 13, "Pb 6s": 6, "Si 3p": 2, "the rest": 16}}, "structure": {"cell": {"a": 10.263, "c": 38.479}, "sites": [["Pb", "6a", 0, 0, 0.25], ["Pb", "12c", 0, 0, 0.1588], ["Pb", "36f", 0.0344, 0.2775, 0.4621], ["Si", "36f", 0.0037, 0.4026, 0.5485], ["O", "18e", 0.377, 0, 0.25], ["O", "36f", 0.0414, 0.1992, 0.2068], ["O", "36f", 0.0385, 0.468, 0.0591], ["O", "36f", 0.0359, 0.2645, 0.6502]], "relaxed_in": "r²SCAN", "starting_structure": "a measured one from the Crystallography Open Database"}, "ground_state": {"method": "r²SCAN", "program": "our DFT code", "energy_above_hull_meV_per_atom": 0, "magnetic_order": "none"}, "run_times": {"this_property": ["Our DFT code, r²SCAN single point with density of states (72 atoms, 3×3×3 k-mesh, 7×7×7 k-mesh for the density of states): 4.5 min on 16 vCPUs (Intel Xeon)."]}}